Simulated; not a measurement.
{"property": "how strain changes a hop's barrier", "host": "zinc-blende BAs", "formula": "BAs", "defect": "an interstitial Au", "symbol": "Au_i", "method": "Plane-wave PAW DFT, in a supercell of 256 sites with one k-point away from Γ, Gaussian smearing of 0.01 eV and no symmetry, at 0 K and without vibrations, dispersion or spin–orbit coupling. The starts are the lowest form and the highest saddle of the lowest path for long-range travel that a search with elastic bands had found in r²SCAN, without strain and with an older build. r²SCAN relaxed the atoms to 0.005 eV/Å without strain, and to 0.01 at each strain of the series. The saddle, to twice those forces, came from a minimum-mode search that tested its curvature and order once but not its ends, and was mostly followed by relaxations across that mode and our own Newton steps along it. HSE06 and PBEsol each moved the atoms again, without strain. Each method has its own lattice and elastic constants, and its cutoff's middle is 450 eV in r²SCAN, 390 eV in HSE06 and 390 eV in PBEsol. Each relaxed cell was searched for lower electronic states. A strained one starts from the unstrained structure and magnetic order, so another form may come lower under strain. Dipoles come from the stress less the perfect supercell's, averaged over the defect's own symmetry. Charged formation energies have Kumagai and Oba's correction, with r²SCAN's static permittivity and its slope in the strain. Their dipoles take the band edge's own slope, in place of the program's estimated offset. A barrier is a plain difference of energies.", "known_error": "This kind missed its check against measurements. The main methods missed five measured migration volumes, all small, by 93% of their mean size on average. Only one was in a host with a gap, germanium, where r²SCAN has the right sign but over twice the size. No saddle's anisotropy was checked. A migration volume can depend on the supercell's size, mostly in oxides and Ge. In r²SCAN a larger supercell changed 13 of 77 migration volumes by over 10% and 0.5 Å³, with a median of 19% among those. Ten of them were among the 32 in oxides, and two among the five in Ge.", "definitions": "Strain and stress are positive in tension. The conventional cell's a lies along x and its b in the plane of x and y, and tensors are listed as xx, yy, zz, yz, xz and xy. The elastic dipole is minus the formation energy's slope in the strain, with the atoms' chemical potentials fixed. The relaxation volume is that energy's slope in the pressure, where 1 Å³ is 6.24 meV/GPa. It's the crystal's change of volume at a fixed number of sites. An atom's listed neighbours are only its nearest, and may leave out bonds that are over about a tenth longer. A charged defect's values depend on where its electrons go, and have the Fermi level tied to the valence band's top unless they name the conduction band. Where a strain splits either edge, dipoles and slopes take its mean. The barrier is the saddle's energy over the lowest form's, which needn't lie beside it, and leaves out the defect's formation. The migration dipole is the saddle's less the mean over the lowest form's orientations, and a positive migration volume means that pressure raises the barrier. Under biaxial strain the crystal is a film on the named plane with a free face, and under uniaxial stress a bar along the named direction with free sides, both by linear elasticity. Slopes are for the printed orientation under each equivalent plane or direction. The series takes at each sign the one that lowers the energy most, as if the defect could turn, and does so for the form and the saddle separately, so it gives the easiest copy of this hop, which needn't be enough for long-range travel. The barrier's slopes hold only while a strain splits the lowest form's orientations by less than kT.", "notes": ["In its lowest form the added Au has taken a site of B, and the lattice nearby has made room for the B that it ousted.", "Another form lay within 0.15 eV of the lowest, and could fall below it under strain.", "Another path's top lay within 0.15 eV of this saddle, and could come lower under strain.", "This charge needn't be the stable one at a given Fermi level.", "Without strain, one such path runs only within one plane, or any equivalent one, and the search found none as low that spreads further."], "host_crystal": {"space_group": "F-43m", "a_b_c_Å": {"r²SCAN": [4.785, 4.785, 4.785], "HSE06": [4.771, 4.771, 4.771], "PBEsol": [4.768, 4.768, 4.768]}, "volume_per_atom_Å3": {"r²SCAN": 13.69, "HSE06": 13.58, "PBEsol": 13.55}, "bulk_modulus_GPa": {"r²SCAN": 140, "HSE06": 146, "PBEsol": 140}, "elastic_constants_in_r²SCAN_GPa": {"C11": 289, "C12": 66, "C44": 157}, "band_gap_eV": {"r²SCAN": 1.38, "HSE06": 1.82, "PBEsol": 1.08}, "gap_under_pressure_meV_per_GPa": {"r²SCAN": -7.0, "HSE06": -6.7, "PBEsol": -7.1}}, "lowest_form": {"charge": -1, "net_spin_μB": 0, "structure_in_r²SCAN": {"point_group_within_0.04_Å": "m", "in_words": "One Au has 1 B at 2.27 Å and 4 As at 2.32 to 2.50 Å, and lies 0.49 Å from a site of B, which in the perfect crystal has 4 neighbours at a mean 2.07 Å. One B has 1 B at 1.56 Å and 2 As at 1.90 to 1.94 Å, and lies 0.78 Å from a site of B, which in the perfect crystal has 4 neighbours at a mean 2.07 Å. One B has 1 B at 1.56 Å, 2 As at 2.02 Å and 1 Au at 2.27 Å, and lies 0.89 Å from a site of B, which in the perfect crystal has 4 neighbours at a mean 2.07 Å. The host's other largest moves are As by 0.64 Å and As by 0.31 Å.", "nearest_atoms_Å": ["B -0.91 -0.71 0.91", "B -0.33 0.61 0.33", "Au 1.24 0.10 -1.24", "As -2.17 -1.36 2.17", "As 0.25 -1.75 -0.25", "As 0.50 1.43 1.98", "As -1.98 1.43 -0.50", "As 0.23 1.44 -2.94", "As 2.94 1.44 -0.23", "As 2.76 -1.17 -2.76"]}, "Bader_charges_and_volumes_in_r²SCAN": "Au -0.47 e and 20.6 Å³; B -0.30 e and 10.1 Å³; B +0.57 e and 6.7 Å³; the perfect host's As -0.21 e and 18.7 Å³; the perfect host's B +0.21 e and 8.7 Å³", "elastic_dipole_eV": {"r²SCAN": [21.0, 41.2, 21.0, -7.0, 5.0, 7.0], "HSE06": [21.3, 41.1, 21.3, -6.9, 5.0, 6.9], "PBEsol": [20.2, 38.1, 20.2, -6.4, 4.5, 6.4]}, "relaxation_volume_Å3": {"r²SCAN": 31.6, "HSE06": 30.8, "PBEsol": 29.9}, "relaxation_volume_with_the_Fermi_level_at_the_conduction_band_Å3": {"r²SCAN": 32.7, "HSE06": 31.8, "PBEsol": 31.0}}, "saddle": {"charge": -1, "net_spin_μB": 0, "structure_in_r²SCAN": {"point_group_within_0.04_Å": "1", "in_words": "One Au lies between the sites, with 3 B at 2.09 to 2.29 Å and 3 As at 2.38 to 2.55 Å. One As has 2 B at 1.99 to 2.02 Å, 1 B at 2.27 Å and 1 Au at 2.38 Å, and lies 0.83 Å from a site of As, which in the perfect crystal has 4 neighbours at a mean 2.07 Å. The host's other largest moves are B by 0.46 Å, As by 0.39 Å and B by 0.32 Å.", "nearest_atoms_Å": ["Au 0.42 0.00 -1.11", "As -0.42 0.00 1.11", "B -1.26 1.65 1.85", "B 1.24 -0.89 1.85", "B 1.49 1.79 -0.98", "B -1.42 -1.01 -0.66", "B 1.36 -0.59 -3.11", "As -0.08 -2.27 -1.82", "As 2.73 0.55 -2.05"]}, "Bader_charges_and_volumes_in_r²SCAN": "Au -0.37 e and 17.9 Å³; As -0.25 e and 18.0 Å³", "elastic_dipole_eV": {"r²SCAN": [22.4, 23.9, 25.9, -11.2, -10.0, 10.0], "HSE06": [23.2, 24.2, 25.8, -11.5, -10.1, 10.9], "PBEsol": [20.8, 23.3, 24.7, -10.9, -9.4, 9.1]}, "relaxation_volume_Å3": {"r²SCAN": 27.5, "HSE06": 26.8, "PBEsol": 26.2}, "relaxation_volume_with_the_Fermi_level_at_the_conduction_band_Å3": {"r²SCAN": 28.6, "HSE06": 27.9, "PBEsol": 27.3}}, "hop": {"largest_moves_between_its_ends": "Au by (0.3, -0.7, -0.8) Å", "barrier_eV": {"r²SCAN": 1.73, "HSE06": 1.76, "PBEsol": 1.33}, "migration_dipole_eV": {"r²SCAN": [-5.3, -3.8, -1.8, -11.2, -10.0, 10.0], "HSE06": [-4.8, -3.7, -2.2, -11.5, -10.1, 10.9], "PBEsol": [-5.3, -2.9, -1.5, -10.9, -9.4, 9.1]}, "migration_volume_Å3": {"r²SCAN": -4.1, "HSE06": -3.9, "PBEsol": -3.7}, "slopes_of_the_barrier": {"meV_per_%_of_biaxial_strain": {"(0 0 1)": {"r²SCAN": 83, "HSE06": 75, "PBEsol": 75}, "(0 1 0)": {"r²SCAN": 54, "HSE06": 52, "PBEsol": 53}, "(1 0 0)": {"r²SCAN": 31, "HSE06": 36, "PBEsol": 16}}, "meV_per_%_of_strain_under_uniaxial_stress": {"[1 1 0]": {"r²SCAN": -61, "HSE06": -74, "PBEsol": -56}, "[1 -1 0]": {"r²SCAN": 143, "HSE06": 147, "PBEsol": 130}, "[1 0 -1]": {"r²SCAN": -75, "HSE06": -78, "PBEsol": -70}, "[0 1 1]": {"r²SCAN": 130, "HSE06": 135, "PBEsol": 119}, "[0 1 -1]": {"r²SCAN": -99, "HSE06": -99, "PBEsol": -104}, "[1 0 1]": {"r²SCAN": 128, "HSE06": 128, "PBEsol": 122}}}, "classical_rates_with_an_assumed_prefactor_of_1e13_per_s": {"at_400_°C": {"log10_of_hops_per_s": {"r²SCAN": 0.0, "HSE06": -0.2, "PBEsol": 3.1}, "factor_at_1_GPa_of_pressure": {"r²SCAN": 1.6, "HSE06": 1.5, "PBEsol": 1.5}, "range_of_the_methods_in_decades": 3.3}}}, "agreement_of_the_methods": "Each of the defect's volumes and slopes has 3 methods. Of the 14 that aren't close to zero, they agree on every sign, and their range is a median 7% of the largest size.", "series_in_r²SCAN": {"hydrostatic_pressure": {"volume_change_%": [-1.5, 0.0, 1.5], "pressure_GPa": [2.18, 0.0, -2.04], "lowest_form": {"mean_distance_from_Au_to_its_1_nearest_B_Å": [2.255, 2.267, 2.279]}, "saddle": {"mean_distance_from_Au_to_its_3_nearest_B_Å": [2.167, 2.176, 2.184]}, "barrier_eV": [1.676, 1.731, 1.785]}, "biaxial_strain_on_(0 0 1)_unless_another_is_named": {"strain_%": [-2.0, -1.0, 0.0, 1.0, 2.0], "stress_GPa": [-7.02, -3.38, 0.0, 3.12, 6.01], "volume_change_per_unit_strain": 1.54, "lowest_form": {"plane": ["(0 1 0)", "(0 1 0)", null, "(0 0 1)", "(0 0 1)"], "mean_distance_from_Au_to_its_1_nearest_B_Å": [2.23, 2.249, 2.267, 2.277, 2.286]}, "saddle": {"plane": ["(0 0 1)", "(0 0 1)", null, "(1 0 0)", "(1 0 0)"], "mean_distance_from_Au_to_its_3_nearest_B_Å": [2.152, 2.164, 2.176, 2.187, 2.199]}, "barrier_eV": [1.95, 1.842, 1.731, 1.85, 1.95]}, "uniaxial_stress_along_[1 1 0]_unless_another_is_named": {"strain_%": [-1.0, 0.0, 1.0], "stress_GPa": [-3.29, 0.0, 3.1], "volume_change_per_unit_strain": 0.76, "lowest_form": {"direction": ["[1 0 -1]", null, "[1 1 0]"], "mean_distance_from_Au_to_its_1_nearest_B_Å": [2.253, 2.267, 2.268]}, "saddle": {"direction": ["[1 -1 0]", null, "[0 1 -1]"], "mean_distance_from_Au_to_its_3_nearest_B_Å": [2.177, 2.176, 2.186]}, "barrier_eV": [1.73, 1.731, 1.748]}}, "run_times": ["r²SCAN relaxation and search for lower states of the perfect supercell, in the DFT code (256 atoms): 276 s on 16 vCPUs (AMD EPYC).", "r²SCAN relaxation and search for lower states, in the DFT code (257 atoms): 739 s on 16 vCPUs (AMD EPYC 9755).", "r²SCAN relaxations and searches for lower states under strain of the perfect supercell, in the DFT code, 8 runs (256 atoms): 374 to 2,230 s each on 16 vCPUs (AMD EPYC, Intel Xeon).", "r²SCAN relaxations and searches for lower states under strain, in the DFT code (257 atoms): 6,266 s on 16 vCPUs (AMD EPYC 9755).", "r²SCAN saddle search and search for lower states, in the DFT code (257 atoms): 2,670 s on 16 vCPUs (Intel Xeon 6975P-C).", "r²SCAN saddle searches and searches for lower states under strain, in the DFT code (257 atoms): 6,661 s on 16 vCPUs (Intel Xeon 6975P-C).", "HSE06 relaxation and search for lower states of the perfect supercell, in the DFT code (256 atoms): 41 s on one H200.", "HSE06 relaxation and search for lower states, in the DFT code (257 atoms): 54 s on one H100.", "HSE06 saddle search and search for lower states, in the DFT code (257 atoms): 61 s on one H100.", "PBEsol relaxation and search for lower states of the perfect supercell, in the DFT code (256 atoms): 328 s on 16 vCPUs (AMD EPYC 9755).", "PBEsol relaxation and search for lower states, in the DFT code (257 atoms): 312 s on 16 vCPUs (AMD EPYC 9755).", "PBEsol saddle search and search for lower states, in the DFT code (257 atoms): 566 s on 16 vCPUs (AMD EPYC 9755)."]}